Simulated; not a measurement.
{"formula": "MoS2", "space_group": "P6_3/mmc", "property": "a dopant's or impurity's charge states, levels and formation energy", "of": {"defect": "Y on Mo's site"}, "series": ["Guests on Mo's site in MoS2 (P6_3/mmc)", "Y on Mo's site in different crystals"], "results": {"r²SCAN+rVV10": {"method": {"name": "r²SCAN+rVV10 supercell at one k-point, searched from several starting structures in PBEsol, corrected for its size, and set against HSE06's band edges, with the energies of the states that are stable or nearly so from a larger supercell of 114 atoms", "program": "VASP 6.6.1 for the supercells and the alignment of the band edges, and our DFT code for the host's permittivities, gap in HSE06 and competing phases, with our own scripts for the search, the relaxations and the size correction", "known_error": "As it's run here, 23 levels of single acceptors were 0.20 eV from measured ones on average, or 48% of their mean depth, and mostly too deep. It gave no value for 1 more, which may be the harder ones. The tests of the method as it's run here weren't blind: the calculation, and our rules for which values count, were refined after results on those cases had been seen, though nothing was fitted to them. With earlier builds and no larger supercell, a blind test missed our pass mark on 15 acceptors, whose depths were 0.20 eV from measured ones on average (75% of the mean depth), and mostly too large. Formation energies were checked only for 8 interstitial 3d metals in Si, and were 0.43 eV (16%) from measured ones on average, and mostly too low.", "formation_energies": "They are VASP's, all lowered by 0.03 eV, which is our DFT code's difference from it on single points at a charge of −1, each with its own elements. That is because VASP's PAW files here are lighter."}, "values": {"host_band_gap_in_HSE06_eV": 1.48, "stable_charges": [0, -1, -2, -3], "transition_levels": [{"charges": "0/-1", "above_valence_band_eV": 0.11, "below_conduction_band_eV": 1.37}, {"charges": "-1/-2", "above_valence_band_eV": 0.8, "below_conduction_band_eV": 0.68}, {"charges": "-2/-3", "above_valence_band_eV": 1.24, "below_conduction_band_eV": 0.24}], "formation_energy_with_fermi_level_at_valence_band_top_eV": {"+1": 4.44, "0": 4.0, "-1": 4.11, "-2": 4.91, "-3": 6.15}, "formation_energy_with_fermi_level_in_mid_gap_eV": 3.37, "growth_for_these_energies": {"favours_the_defect": "most", "chemical_potentials_from_elements_at_0_K_eV": {"Y": -6.14, "Mo": -2.97}, "in_equilibrium_with": ["elemental S", "solid Y₁₀S₁₉ (structure from our own calculations)"]}, "unpaired_electrons": {"0": 1, "-1": null, "-2": 1, "-3": 0}}, "bader_charges": {"method": "Bader's partition of r²SCAN+rVV10's density in our DFT code, on VASP's structures and spins, in units of e. They are usually much smaller than formal charges.", "by_the_cell's_charge": {"0": {"guest": 1.75, "atom_that_it_replaces": 1.32, "nearest_neighbours": [{"element": "S", "count": 6, "mean_charge": -0.76, "in_the_perfect_crystal": -0.66}]}, "−1": {"guest": 1.74, "atom_that_it_replaces": 1.32, "nearest_neighbours": [{"element": "S", "count": 6, "mean_charge": -0.79, "in_the_perfect_crystal": -0.66}]}, "−2": {"guest": 1.71, "atom_that_it_replaces": 1.32, "nearest_neighbours": [{"element": "S", "count": 6, "mean_charge": -0.82, "in_the_perfect_crystal": -0.66}]}, "−3": {"guest": 1.69, "atom_that_it_replaces": 1.32, "nearest_neighbours": [{"element": "S", "count": 6, "mean_charge": -0.85, "in_the_perfect_crystal": -0.66}]}}}, "second_code": {"method": "Our DFT code repeated the stable states in r²SCAN+rVV10 as single points on VASP's structures and spins, with its own PAW files and its own energies of the elements. It then searched each for a lower electronic state, with the spin free and the atoms held. The structures, the band edges, any change in a larger supercell and any hydrogen-like estimate are taken from the first calculation, so those aren't checked.", "levels_above_valence_band": {"(0/−1)": {"VASP_eV": 0.11, "dft_eV": 0.11, "difference_as_percent_of_the_gap": -0.2}, "(−1/−2)": {"VASP_eV": 0.8, "dft_eV": 0.78, "difference_as_percent_of_the_gap": -1.2}, "(−2/−3)": {"VASP_eV": 1.24, "dft_eV": 1.21, "difference_as_percent_of_the_gap": -1.9}}, "formation_energy_from_the_elements_in_mid_gap": {"VASP_eV": 0.24, "dft_eV": 0.21, "difference_as_percent": -13.9}, "search_by_charge": {"0": "It found no state more than 0.05 eV lower.", "−1": "It found no state more than 0.05 eV lower.", "−2": "It found no state more than 0.05 eV lower.", "−3": "It found no state more than 0.05 eV lower."}}, "g0w0": {"method": "Our DFT code ran G₀W₀ from r²SCAN, without spin–orbit coupling, on the host's own cell, with a k-mesh of 5×5×2, and on the defect's closed shells, with the supercell's 54 sites and one k-point. A closed shell's quasiparticle gives the level with the atoms held, and our own code corrects that for the cell's size, taking its charge as a point. It also adds the change that treating the layers as dielectric slabs makes to r²SCAN+rVV10's level in that cell. VASP's energy of the relaxation that follows is added where an electron leaves, and subtracted where one arrives. A level that takes several electrons at once is the mean of its steps. These levels weren't converged in the cell's size or checked against measurements, and a d or f level can depend strongly on the functional from which G₀W₀ starts.", "host's_gap_eV": 1.41, "levels": {"(0/−1)": {"r²SCAN+rVV10's_level_as_percent_of_HSE06's_gap": 8, "doubt": "Our DFT code warned of this quasiparticle, or it mixes several of r²SCAN's orbitals.", "G₀W₀'s_level_above_its_valence_band_eV": 0.11, "as_percent_of_its_gap": 8, "steps": [{"from_charge": -1, "to_charge": 0, "G₀W₀'s_level_with_the_atoms_held_eV": 0.11, "r²SCAN+rVV10's_relaxation_energy_eV": 0.03, "change_in_a_larger_supercell_eV": -0.02}]}, "(−1/−2)": {"r²SCAN+rVV10's_level_as_percent_of_HSE06's_gap": 54, "G₀W₀'s_level_above_its_valence_band_eV": 0.74, "as_percent_of_its_gap": 52, "steps": [{"from_charge": -1, "to_charge": -2, "G₀W₀'s_level_with_the_atoms_held_eV": 0.7, "r²SCAN+rVV10's_relaxation_energy_eV": 0.03, "change_in_a_larger_supercell_eV": 0.07}]}, "(−2/−3)": {"r²SCAN+rVV10's_level_as_percent_of_HSE06's_gap": 84, "doubt": "Our DFT code warned of this quasiparticle, or it mixes several of r²SCAN's orbitals.", "G₀W₀'s_level_above_its_valence_band_eV": 1.3, "as_percent_of_its_gap": 92, "steps": [{"from_charge": -3, "to_charge": -2, "G₀W₀'s_level_with_the_atoms_held_eV": 1.26, "r²SCAN+rVV10's_relaxation_energy_eV": 0.01, "change_in_a_larger_supercell_eV": 0.03}]}}}}, "HSE06": {"method": {"name": "HSE06 supercell at one k-point, with the atoms relaxed from where r²SCAN+rVV10 left them after a search in PBEsol, and corrected for its size, with r²SCAN+rVV10's changes of energy in a larger supercell of 114 atoms", "program": "Our DFT code, after the semilocal runs in VASP 6.6.1, with our own scripts for the search, the relaxations and the size correction", "known_error": "As it's run here, 22 levels of single acceptors were 0.12 eV from measured ones on average, or 29% of their mean depth. It gave no value for 2 more, which may be the harder ones. The tests of the method as it's run here weren't blind: the calculation, and our rules for which values count, were refined after results on those cases had been seen, though nothing was fitted to them."}, "values": {"host_band_gap_eV": 1.35, "stable_charges": [0, -1, -2, -3], "transition_levels": [{"charges": "0/-1", "rests_on": "a hydrogen-like model with r²SCAN's band mass", "above_valence_band_eV": 0.09, "below_conduction_band_eV": 1.26, "kind": "shallow acceptor"}, {"charges": "-1/-2", "above_valence_band_eV": 0.62, "below_conduction_band_eV": 0.73}, {"charges": "-2/-3", "above_valence_band_eV": 1.07, "below_conduction_band_eV": 0.28}]}}, "DD-RSH-CAM": {"method": {"name": "DD-RSH-CAM supercell at one k-point, with the atoms relaxed from where r²SCAN+rVV10 left them after a search in PBEsol, and corrected for its size, with r²SCAN+rVV10's changes of energy in a larger supercell of 114 atoms", "program": "Our DFT code, after the semilocal runs in VASP 6.6.1, with our own scripts for the search, the relaxations and the size correction", "known_error": "As it's run here, 20 levels of single acceptors were 0.53 eV from measured ones on average, or 122% of their mean depth, and mostly too deep. We count that as a miss. It gave no value for 4 more, which may be the harder ones. The tests of the method as it's run here weren't blind: the calculation, and our rules for which values count, were refined after results on those cases had been seen, though nothing was fitted to them."}, "values": {"host_band_gap_eV": 1.38, "stable_charges": [0, -1, -2, -3], "transition_levels": [{"charges": "0/-1", "rests_on": "a hydrogen-like model with r²SCAN's band mass", "above_valence_band_eV": 0.09, "below_conduction_band_eV": 1.29, "kind": "shallow acceptor"}, {"charges": "-1/-2", "above_valence_band_eV": 0.65, "below_conduction_band_eV": 0.73}, {"charges": "-2/-3", "above_valence_band_eV": 1.1, "below_conduction_band_eV": 0.28}]}}}, "agreement": "The functionals r²SCAN+rVV10, HSE06 and DD-RSH-CAM agree that this defect can turn negative (an acceptor level), and that it is stable at a charge of 0, −1, −2 and −3. A level counts here however deep it is, and needn't dope the crystal. Of the levels that can be compared, (−1/−2) differs most: r²SCAN+rVV10, HSE06 and DD-RSH-CAM put it 54%, 46% and 47% of the way up their gaps, and differ by 8% of the gap. These results aren't independent: the hybrids start from r²SCAN+rVV10's structures and spins, or from each other's, and try no other charge, and r²SCAN+rVV10 takes HSE06's band edges.", "formation_energy_from_the_elements_in_mid_gap": {"about": "The guest comes from its element at 0 K, and any atom that it replaces returns to its own, so no compound limits their chemical potentials. The Fermi level is in the middle of HSE06's gap, and each method has its own lowest charge there. The elements have r²SCAN's structures and magnetic orders in each method, but for weak moments and moves worth under 0.05 eV, and any change that r²SCAN found in a larger supercell is added in each. Unless it's noted otherwise, the r²SCAN and rev-vdW-DF2 values are VASP's, shifted by our DFT code's difference from it on single points in r²SCAN. The HSE06 value comes from the same code and supercells as its levels, with no dispersion forces. The rev-vdW-DF2 value comes from single points in VASP on r²SCAN's structures and spins, at each charge within 0.5 eV of the lowest in r²SCAN. HSE06's and rev-vdW-DF2's formation energies haven't been checked against measurements. The charge in mid-gap is −1 in r²SCAN+rVV10, −2 in HSE06, −1 in rev-vdW-DF2. HSE06's value rests on elemental Mo and Y, and a hybrid is poorly suited to a metal with partly filled d bands.", "r²SCAN+rVV10": {"program": "VASP, shifted towards our DFT code", "charge": -1, "energy_eV": 0.21}, "HSE06": {"program": "our DFT code", "charge": -2, "energy_eV": 0.31, "by_charge_with_fermi_level_at_valence_band_top_eV": {"−1": 1.04, "−2": 1.66, "−3": 2.73}}, "rev-vdW-DF2": {"program": "VASP, shifted towards our DFT code", "charge": -1, "energy_eV": 0.19}, "agreement": {"on_the_sign": "they agree", "spread_eV": 0.12, "spread_as_percent_of_the_mean_size": 51}}, "explaining_quantities": {"about": "These are for the first supercell, and the charges that came out stable, except those whose energy is only an estimate. Each functional relaxes from the last one's structure, and stops once it's predicted to gain under 8 meV more (16 in r²SCAN, after its first step), so distances may be a few hundredths of an Å off its own minimum, or still the last one's. One k-point can split bonds that should be equal, by as much as 6% for a soft centre in a narrow gap, and so a splitting of that size doesn't show a real distortion. A guest's move off its site may be false too. Orbitals are Kohn–Sham ones at the supercell's one k-point, which misses the band edges, and count from that functional's own valence-band top with no correction for the cell's charge, so they aren't transition levels. The nearest atoms needn't all be bonded.", "host_band_edges_on_r²SCAN+rVV10's_structure_with_the_mean_potentials_aligned": {"r²SCAN+rVV10": {"valence_band_top_eV": 0.0, "conduction_band_bottom_eV": 1.02}, "HSE06": {"valence_band_top_eV": -0.29, "conduction_band_bottom_eV": 1.19}}, "host_static_permittivity_in_r²SCAN_principal_values": [5.8, 14.8, 14.8], "r²SCAN+rVV10": {"moments_and_shares": "within VASP's atomic spheres", "nearest_atoms_of_the_replaced_atom_Å": {"S": [2.4, 2.4, 2.4, 2.4, 2.4, 2.41]}, "by_charge": {"0": {"no_atom_moved_in_this_functional": true, "nearest_atoms_Å": {"S": [2.57, 2.57, 2.59, 2.59, 2.59, 2.6]}, "guest_off_its_site_Å": 0.03, "largest_move_of_a_host_atom_Å": 0.23, "the_cell's_moment_μB": 1, "moment_on_the_guest_μB": 0.06, "highest_filled_orbital": {"eV": -0.37, "percent_on_the_guest": 6}, "lowest_empty_orbital": {"eV": -0.18, "percent_on_the_guest": 6}}, "-1": {"is_settled": false, "no_atom_moved_in_this_functional": true, "nearest_atoms_Å": {"S": [2.57, 2.57, 2.59, 2.59, 2.59, 2.59]}, "guest_off_its_site_Å": 0.02, "largest_move_of_a_host_atom_Å": 0.2, "the_cell's_moment_μB": 0, "highest_filled_orbital": {"eV": -0.07, "percent_on_the_guest": 6}, "lowest_empty_orbital": {"eV": 0.33, "percent_on_the_guest": 8}}, "-2": {"no_atom_moved_in_this_functional": true, "nearest_atoms_Å": {"S": [2.57, 2.57, 2.59, 2.59, 2.59, 2.59], "Mo": [3.22]}, "guest_off_its_site_Å": 0.01, "largest_move_of_a_host_atom_Å": 0.2, "the_cell's_moment_μB": 1, "moment_on_the_guest_μB": 0.06, "highest_filled_orbital": {"eV": 0.47, "percent_on_the_guest": 8}, "lowest_empty_orbital": {"eV": 0.69, "percent_on_the_guest": 8}}, "-3": {"no_atom_moved_in_this_functional": true, "nearest_atoms_Å": {"S": [2.58, 2.58, 2.59, 2.59, 2.59, 2.59], "Mo": [3.22, 3.22]}, "guest_off_its_site_Å": 0.01, "largest_move_of_a_host_atom_Å": 0.19, "the_cell's_moment_μB": 0, "highest_filled_orbital": {"eV": 0.78, "percent_on_the_guest": 8}, "lowest_empty_orbital": {"eV": 1.09, "percent_on_the_guest": 0}}}}, "HSE06": {"moments_and_shares": "Hirshfeld's and Voronoi's, in our DFT code", "nearest_atoms_of_the_replaced_atom_Å": {"S": [2.39, 2.39, 2.39, 2.39, 2.39, 2.39]}, "by_charge": {"-1": {"nearest_atoms_Å": {"S": [2.56, 2.56, 2.58, 2.58, 2.58, 2.58]}, "guest_off_its_site_Å": 0.02, "largest_move_of_a_host_atom_Å": 0.21, "the_cell's_moment_μB": 0, "highest_filled_orbital": {"eV": -0.12, "percent_on_the_guest": 6}, "lowest_empty_orbital": {"eV": 0.68, "percent_on_the_guest": 7}}, "-2": {"no_atom_moved_in_this_functional": true, "nearest_atoms_Å": {"S": [2.56, 2.56, 2.58, 2.58, 2.58, 2.58]}, "guest_off_its_site_Å": 0.01, "largest_move_of_a_host_atom_Å": 0.2, "the_cell's_moment_μB": 1, "moment_on_the_guest_μB": 0.08, "highest_filled_orbital": {"eV": 0.5, "percent_on_the_guest": 7}, "lowest_empty_orbital": {"eV": 1.11, "percent_on_the_guest": 7}}, "-3": {"nearest_atoms_Å": {"S": [2.57, 2.57, 2.58, 2.58, 2.58, 2.58]}, "guest_off_its_site_Å": 0.01, "largest_move_of_a_host_atom_Å": 0.19, "the_cell's_moment_μB": 0, "highest_filled_orbital": {"eV": 0.89, "percent_on_the_guest": 7}, "lowest_empty_orbital": {"eV": 1.41, "percent_on_the_guest": 0}}}}, "DD-RSH-CAM": {"moments_and_shares": "Hirshfeld's and Voronoi's, in our DFT code", "nearest_atoms_of_the_replaced_atom_Å": {"S": [2.39, 2.39, 2.39, 2.39, 2.39, 2.39]}, "by_charge": {"-1": {"no_atom_moved_in_this_functional": true, "nearest_atoms_Å": {"S": [2.56, 2.56, 2.57, 2.57, 2.58, 2.58]}, "guest_off_its_site_Å": 0.02, "largest_move_of_a_host_atom_Å": 0.2, "the_cell's_moment_μB": 0, "highest_filled_orbital": {"eV": -0.1, "percent_on_the_guest": 5}, "lowest_empty_orbital": {"eV": 0.71, "percent_on_the_guest": 7}}, "-2": {"no_atom_moved_in_this_functional": true, "nearest_atoms_Å": {"S": [2.56, 2.56, 2.57, 2.58, 2.58, 2.58]}, "guest_off_its_site_Å": 0.01, "largest_move_of_a_host_atom_Å": 0.2, "the_cell's_moment_μB": 1, "moment_on_the_guest_μB": 0.08, "highest_filled_orbital": {"eV": 0.49, "percent_on_the_guest": 7}, "lowest_empty_orbital": {"eV": 1.12, "percent_on_the_guest": 7}}, "-3": {"no_atom_moved_in_this_functional": true, "nearest_atoms_Å": {"S": [2.57, 2.57, 2.58, 2.58, 2.58, 2.58]}, "guest_off_its_site_Å": 0.01, "largest_move_of_a_host_atom_Å": 0.19, "the_cell's_moment_μB": 0, "highest_filled_orbital": {"eV": 0.86, "percent_on_the_guest": 7}, "lowest_empty_orbital": {"eV": 1.44, "percent_on_the_guest": 0}}}}}, "structure": {"host": {"relaxed_in": "r²SCAN+rVV10", "relaxed_by": "our DFT code", "cell": {"a": 3.173, "c": 12.436}, "sites": [["Mo", "2c", "1/3", "2/3", 0.25], ["S", "4f", "1/3", "2/3", 0.6249]], "starting_structure": "a measured one from the Crystallography Open Database"}, "defect_in_r²SCAN+rVV10": {"supercell_vectors_Å": [[9.52, 0.0, 0.0], [4.76, 8.244, 0.0], [0.0, 0.0, 12.436]], "the_16_nearest_atoms_from_the_guest_by_charge_Å": {"0": [["S", -1.75, -0.99, 1.6], ["S", -1.73, -0.98, -1.63], ["S", 1.77, -1.0, 1.6], ["S", 1.76, -0.99, -1.63], ["S", 0.01, 2.04, 1.59], ["S", 0.01, 2.03, -1.62], ["Mo", -1.65, -2.76, -0.02], ["Mo", -3.22, 0.01, -0.02], ["Mo", 3.22, 0.01, -0.02], ["Mo", 1.58, 2.82, -0.02], ["Mo", 1.68, -2.76, -0.02], ["Mo", -1.58, 2.83, -0.02], ["S", 0.02, -3.6, 1.51], ["S", 0.01, -3.6, -1.55], ["S", -3.16, 1.86, 1.52], ["S", -3.16, 1.86, -1.56]], "-1, not settled": [["S", -1.74, -0.99, -1.61], ["S", -1.73, -0.99, 1.62], ["S", 1.77, -1.0, -1.6], ["S", 1.77, -1.0, 1.61], ["S", 0.01, 2.04, -1.6], ["S", 0.01, 2.04, 1.6], ["Mo", -1.63, -2.77, 0.0], ["Mo", -3.21, -0.01, 0.0], ["Mo", 3.23, -0.01, 0.0], ["Mo", 1.67, -2.77, 0.0], ["Mo", 1.6, 2.82, 0.0], ["Mo", -1.57, 2.83, 0.0], ["S", 0.02, -3.63, -1.53], ["S", 0.02, -3.63, 1.54], ["S", -3.14, 1.85, -1.53], ["S", -3.14, 1.85, 1.54]], "-2": [["S", -1.73, -0.99, 1.63], ["S", -1.73, -0.99, -1.63], ["S", 1.76, -0.99, -1.62], ["S", 1.76, -0.99, 1.62], ["S", 0.01, 2.02, 1.62], ["S", 0.01, 2.03, -1.62], ["Mo", -1.63, -2.77, 0.0], ["Mo", -3.22, -0.01, 0.0], ["Mo", 1.66, -2.77, 0.0], ["Mo", -1.57, 2.82, 0.0], ["Mo", 3.23, -0.02, 0.0], ["Mo", 1.59, 2.82, 0.0], ["S", 0.02, -3.64, -1.53], ["S", 0.02, -3.64, 1.54], ["S", -3.15, 1.84, 1.54], ["S", -3.15, 1.84, -1.53]], "-3": [["S", -1.72, -0.99, 1.64], ["S", -1.73, -0.99, -1.64], ["S", 1.75, -0.98, -1.63], ["S", 1.75, -0.99, 1.64], ["S", 0.02, 2.01, 1.63], ["S", 0.02, 2.01, -1.63], ["Mo", 1.64, -2.76, 0.0], ["Mo", -1.63, -2.78, 0.0], ["Mo", -1.57, 2.81, 0.0], ["Mo", -3.22, -0.02, 0.0], ["Mo", 3.24, -0.02, 0.0], ["Mo", 1.59, 2.82, 0.0], ["S", 0.02, -3.64, -1.53], ["S", 0.01, -3.64, 1.54], ["S", -3.15, 1.84, 1.53], ["S", -3.15, 1.84, -1.53]]}}}, "notes": {"on all the methods": ["Charges from +1 to −3 were calculated, in a supercell of 54 atoms whose images lie 9.5 Å apart. There, at one mean-value k-point, away from Γ, VASP relaxed 43 defect structures with PBEsol, and then, with r²SCAN+rVV10, the best at each charge that the defect held. A relaxation stops, often at its first step in the second functional, once it is predicted to gain under 4 meV more in the first or 8 meV in the second (16 after its first step), and that gain is counted. One that runs out of steps may have up to 50 meV left. The size correction (after Kumagai and Oba) uses a static permittivity of 5.8 to 14.8 by axis. That correction takes the crystal as uniform, and served for the search's comparisons of sites, structures and spins in PBEsol and r²SCAN+rVV10, and for relaxation energies. For the formation energies and levels it was then replaced, in each functional and supercell, by a like correction for a Gaussian charge in a stack of dielectric slabs, one for each layer, with 0.7 Å of vacuum between them and the same overall permittivities. That includes a dipole across the nearest gap between layers, whose size was matched to the far atoms' potentials. None of the tests against measurements used the slabs. Of the structures in PBEsol, 20 began from random distortions, at charges of +1, 0, −1, −2 and −3. Where PBEsol left other forms near the best there, the lowest few were relaxed in r²SCAN+rVV10 too. That stage found no clearly lower state that is counted.", "This Y has its usual valence at a charge of −1, so at −3 the last electrons may be trapped on the host's atoms beside it.", "Only the nearest neighbours are listed, so longer bonds may be left out.", "Every value leaves out spin–orbit coupling, which in r²SCAN+rVV10 hardly changes the host's gap.", "The host was relaxed with its symmetry kept. On a coarser k-mesh that both codes took, VASP's gap with the supercell's PAW files differs from our DFT code's in HSE06 by +0.013 eV (+0.9%), and in DD-RSH-CAM by +0.011 eV (+0.7%).", "DD-RSH-CAM's share of exact exchange comes from the electronic permittivity in r²SCAN, and wasn't made self-consistent. Fitted to the screening in the random-phase approximation on r²SCAN's bands, its inverse range is 1.39 Å⁻¹.", "The search can still miss a lower structure. In 91 settled defects of a random sample, twelve further random starting structures at each charge that they held lowered the least energy at some Fermi level by over 0.1 eV in 11, in r²SCAN's first supercell. The median of those falls was 0.4 eV (17% of the gap), and the largest 1.9 eV. Counting unstable charges too, 27 of 424 states fell by over 0.1 eV. This record's values include no such further random structures.", "These energies rest on one k-point, even in the larger supercell. ", "To scale any error here, 0.1 eV is 6.8% of this crystal's gap in HSE06. The tests and other runs of ours that the methods' notes cite mostly used earlier builds of the programs."], "on r²SCAN+rVV10": ["Aligned by the mean electrostatic potential, HSE06's valence-band top lies 0.29 eV below r²SCAN+rVV10's, and its conduction-band bottom 0.17 eV above r²SCAN+rVV10's, whose gap is 1.02 eV with the supercell's settings. Unless it is said below, a deep level stays put while those edges move, so its depth changes by that edge's shift.", "With r²SCAN+rVV10, VASP also relaxed the states that are stable or nearly so in a larger supercell, of 114 atoms whose images lie 13.8 Å apart, and corrected them likewise. That changed their energies by −0.38 eV at 0, −0.40 eV at −1, −0.33 eV at −2 and −0.30 eV at −3. Relaxations with four k-points were also run there, but one of them didn't finish, moved the far atoms too or let a carrier into a band, so these energies are the one k-point's. The results include those changes, while the structures are the first cell's. Any other charge takes the change of the nearest one that was repeated. Counting from the valence-band top, the first cell alone gave (0/−1) at 0.13 eV; (−1/−2) at 0.72 eV; (−2/−3) at 1.21 eV. A still larger cell might move the formation energy by up to as much again, either way.", "No positive state was found to be stable in the gap (though the crossing (+1/0) lies only 0.44 eV inside the valence band).", "At a charge of −1, it has 6 S at 2.58 Å, where Mo had 6 S at 2.40 Å. At a charge of 0, with one unpaired electron and 57% of the atoms' spin on two Mo, it has 6 S at 2.57 to 2.60 Å, where Mo had 6 S at 2.40 Å. At a charge of −2, with one unpaired electron and 79% of the atoms' spin on six Mo and one Y, it has 6 S at 2.58 Å, where Mo had 6 S at 2.40 Å. At a charge of −3, it has 6 S at 2.59 Å, where Mo had 6 S at 2.40 Å.", "Each layer's mean position in its plane was held, since in a supercell one defect can make whole layers slide, as it couldn't in a large crystal. The spin isn't settled, since in the first supercell, with two unpaired electrons the charge of −1 lies only about 0.10 eV higher than with none. That near the conduction-band bottom, and at so high a charge, (−2/−3) may not lie in the gap at all, given the error of the correction for the cell's size.", "At a charge of +1, where it isn't stable, the last carriers may be the band's own, which only so small a cell holds near the defect. Where Y has a partly filled d shell, its levels are less sure, since r²SCAN misplaces such a shell.", "The chemical potentials rest on energies at 0 K in r²SCAN+rVV10, by our DFT code, of the elements, the host and any competing phases, each relaxed within its symmetry and searched for lower magnetic states in small cells. Those phases were picked from lists of known and predicted crystals by earlier calculations and learned potentials' estimates, so one may have been missed. Unmeasured cells that seem to be only the host with a little of the guest weren't counted.", "The potentials depend on a compound of which our lists have no measured structure. If it isn't really so stable, the defect would usually cost less."], "on HSE06": ["Our DFT code then relaxed the perfect cell and six of the defect's structures in HSE06, on the same lattice but without dispersion forces. The perfect cell's atoms moved by up to 0.02 Å, which gained 0.14 eV, and the defect's structures were given the same moves beforehand. The valence-band top and the gap of 1.35 eV are HSE06's by our DFT code for the crystal's own cell, whose atoms were relaxed likewise, but on a k-mesh and with its symmetry kept. That narrowed the gap by 0.13 eV.", "At each structure's end our DFT code searched for a lower electronic state, with the net spin free. The atoms were held in that search, so it can miss a state that is lower only once they have moved. For the states that count it found none more than 0.03 eV lower.", "With r²SCAN+rVV10, VASP also relaxed the states that are stable or nearly so in a larger supercell, of 114 atoms whose images lie 13.8 Å apart, and corrected them likewise. That changed their energies by −0.38 eV at 0, −0.40 eV at −1, −0.33 eV at −2 and −0.30 eV at −3. Relaxations with four k-points were also run there, but one of them didn't finish, moved the far atoms too or let a carrier into a band, so these energies are the one k-point's. HSE06 wasn't run in that cell, and its energies at those charges are given the same changes. Any other charge takes the change of the nearest one that was repeated.", "As the Fermi level rises through the gap, the defect's charge goes from 0 to −1, then −2, then −3. (0/−1) is shallow: no deeper state of its hole was found, and a hydrogen-like model with a calculated band mass of 0.74 free-electron masses binds it by roughly 0.086 eV. (−1/−2) lies 0.62 eV above the valence-band top and 0.73 eV below the conduction-band bottom. (−2/−3) lies 1.07 eV above the valence-band top and 0.28 eV below the conduction-band bottom. No positive state was found to be stable in the gap (though the crossing (+1/−1) lies only 0.21 eV inside the valence band).", "Counting from the valence-band top, the study from r²SCAN+rVV10's energies, in HSE06's gap of 1.48 eV on r²SCAN's structure, has (0/−1) at 0.11 eV; (−1/−2) at 0.80 eV; (−2/−3) at 1.24 eV.", "At a charge of −1, it has 6 S at 2.58 Å, where Mo had 6 S at 2.39 Å. At a charge of −2, with one unpaired electron and 69% of the atoms' spin on six Mo and one Y, it has 6 S at 2.57 Å, where Mo had 6 S at 2.39 Å. At a charge of −3, it has 6 S at 2.58 Å, where Mo had 6 S at 2.39 Å.", "The defect's own relaxation in HSE06 gained 0.01 eV at +1, 0.02 eV at 0, 0.00 eV at −1, 0.00 eV at −2 and 0.00 eV at −3.", "Each layer's mean position in its plane was held, since in a supercell one defect can make whole layers slide, as it couldn't in a large crystal. That near the conduction-band bottom, and at so high a charge, (−2/−3) may not lie in the gap at all, given the error of the correction for the cell's size.", "A shallow level's depth isn't the hybrid's own, since the model takes the mass and permittivity that the study in r²SCAN used."], "on DD-RSH-CAM": ["Our DFT code then relaxed the perfect cell and six of the defect's structures in DD-RSH-CAM, on the same lattice but without dispersion forces. The perfect cell's atoms moved by up to 0.02 Å, which gained 0.14 eV, and the defect's structures were given the same moves beforehand. The valence-band top and the gap of 1.38 eV are DD-RSH-CAM's by our DFT code for the crystal's own cell, whose atoms were relaxed likewise, but on a k-mesh and with its symmetry kept. That narrowed the gap by 0.11 eV. DD-RSH-CAM's share of exact exchange falls from 100% at short range to 8% at long range, which is the inverse of the crystal's electronic permittivity, and is half way between at 0.3 Å. Where a band edge is made of d levels whose shell isn't full, DD-RSH-CAM's gap can be far too wide: by 1 to 3 eV in the monoxides from MnO to NiO (Liu et al., 2020, J. Phys.: Condens. Matter 32, 015502). In our tests it is 0.7 eV too wide in TiO₂, whose shell is empty, and in LiCoO₂, whose cobalt has no moment, it is 6.5 eV where HSE06 gives 4.2.", "At each structure's end our DFT code searched for a lower electronic state, with the net spin free. The atoms were held in that search, so it can miss a state that is lower only once they have moved. For the states that count it found none more than 0.03 eV lower.", "With r²SCAN+rVV10, VASP also relaxed the states that are stable or nearly so in a larger supercell, of 114 atoms whose images lie 13.8 Å apart, and corrected them likewise. That changed their energies by −0.38 eV at 0, −0.40 eV at −1, −0.33 eV at −2 and −0.30 eV at −3. Relaxations with four k-points were also run there, but one of them didn't finish, moved the far atoms too or let a carrier into a band, so these energies are the one k-point's. DD-RSH-CAM wasn't run in that cell, and its energies at those charges are given the same changes. Any other charge takes the change of the nearest one that was repeated.", "As the Fermi level rises through the gap, the defect's charge goes from 0 to −1, then −2, then −3. (0/−1) is shallow: no deeper state of its hole was found, and a hydrogen-like model with a calculated band mass of 0.74 free-electron masses binds it by roughly 0.086 eV. (−1/−2) lies 0.65 eV above the valence-band top and 0.73 eV below the conduction-band bottom. (−2/−3) lies 1.10 eV above the valence-band top and 0.28 eV below the conduction-band bottom. No positive state was found to be stable in the gap (though the crossing (+1/−1) lies only 0.17 eV inside the valence band).", "Counting from the valence-band top, the study from r²SCAN+rVV10's energies, in HSE06's gap of 1.5 eV, has (0/−1) at 0.11 eV; (−1/−2) at 0.80 eV; (−2/−3) at 1.24 eV. That puts (0/−1) 1.37 eV, (−1/−2) 0.68 eV and (−2/−3) 0.24 eV below HSE06's conduction-band bottom.", "At a charge of −1, it has 6 S at 2.57 Å, where Mo had 6 S at 2.39 Å. At a charge of −2, with one unpaired electron and 70% of the atoms' spin on six Mo and one Y, it has 6 S at 2.57 Å, where Mo had 6 S at 2.39 Å. At a charge of −3, it has 6 S at 2.57 Å, where Mo had 6 S at 2.39 Å.", "The defect's own relaxation in DD-RSH-CAM gained 0.01 eV at +1, 0.04 eV at 0, 0.00 eV at −1, 0.00 eV at −2 and 0.00 eV at −3.", "Each layer's mean position in its plane was held, since in a supercell one defect can make whole layers slide, as it couldn't in a large crystal. That near the conduction-band bottom, and at so high a charge, (−2/−3) may not lie in the gap at all, given the error of the correction for the cell's size.", "A shallow level's depth isn't the hybrid's own, since the model takes the mass and permittivity that the study in r²SCAN used."]}, "run_times": ["HSE06 single point, with a search for lower states, in our DFT code (54 atoms): 177 s on 8 vCPUs (AMD EPYC).", "HSE06 relaxation, with a search for lower states, in our DFT code, 7 runs (54 atoms): 97 to 1,422 s each on 8 vCPUs (AMD EPYC, Intel Xeon).", "HSE06 band edges of the host in our DFT code (6 atoms): 6 s on 16 vCPUs (AMD EPYC).", "HSE06 relaxation of the host's own cell in our DFT code (6 atoms): 13 s on 8 vCPUs (AMD EPYC).", "HSE06 band edges of the host in our DFT code (6 atoms): 16 s on 8 vCPUs (Intel Xeon).", "DD-RSH-CAM single point, with a search for lower states, in our DFT code (54 atoms): 197 s on 8 vCPUs (AMD EPYC).", "DD-RSH-CAM relaxation, with a search for lower states, in our DFT code, 7 runs (54 atoms): 165 to 938 s each on 8 vCPUs (AMD EPYC).", "DD-RSH-CAM band edges of the host in our DFT code (6 atoms): 6 s on 16 vCPUs (AMD EPYC).", "DD-RSH-CAM relaxation of the host's own cell in our DFT code (6 atoms): 11 s on 8 vCPUs (AMD EPYC).", "DD-RSH-CAM band edges of the host in our DFT code (6 atoms): 17 s on 8 vCPUs (Intel Xeon).", "HSE06 single point of a reference in our DFT code, 2 runs (1 to 2 atoms): 11 to 20 s each on 8 vCPUs (AMD EPYC).", "r²SCAN+rVV10 single point, with a search for lower states, in our DFT code, 5 runs (54 atoms): 95 to 333 s each on 8 vCPUs (AMD EPYC, Intel Xeon).", "r²SCAN+rVV10 single point of a reference in our DFT code, 2 runs (1 to 2 atoms): 4 to 9 s each on 8 vCPUs (AMD EPYC).", "G₀W₀ of the host in our DFT code (6 atoms): 5 s on 32 vCPUs (AMD EPYC).", "G₀W₀ of a doped supercell in our DFT code, 2 runs (54 atoms): 82 to 91 s each on 16 vCPUs (Intel Xeon)."]}